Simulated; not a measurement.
{"formula": "KNa2Tl3Br6", "space_group": "C2/m", "property": "relaxed structure and formation energy", "method": {"name": "r²SCAN+rVV10", "program": "our DFT code"}, "notes": ["A learned potential took the relaxation's first steps, and DFT finished it. No distortion of lower symmetry was looked for, except any that an order of spins or orbitals brings, so the crystal may be unstable against one.", "The values with spin–orbit coupling rest on a further run, with no atom moved. All the others leave it out. In our tests on six compounds, our DFT code and VASP differed by 0.01 eV per atom on average in the coupling's effect on the formation energy.", "The hull is built from a list of measured and predicted phases of these elements, in the same method. Most of those were relaxed by a learned potential and then loosely by DFT, which in a few left the potential's cell as it was.", "Without spin–orbit coupling, which lowers free atoms of Tl, Pb, Bi and Po, the cohesive energy is too high.", "A label such as Tl1 counts that element's sites, in the structure's order.", "The formation energy is relative to bcc K, bcc Na, hcp Tl and solid Br₂.", "Our list of phases has no other structure of this formula, so none was compared.", "Without spin–orbit coupling, the gap in r²SCAN+rVV10 of a halide of Tl or Pb is typically about 10% too narrow.", "With spin–orbit coupling a gap in r²SCAN+rVV10 is usually too narrow, so it needn't be nearer the real one than the gap without."], "structure": {"cell": {"a": 19.766, "b": 4.441, "c": 9.14, "beta": 105.37}, "sites": [["K", "2a", 0, 0, 0], ["Na", "4i", 0.3288, 0, 0.6634], ["Tl", "2c", 0, 0, 0.5], ["Tl", "4i", 0.3369, 0, 0.1747], ["Br", "4i", 0.1703, 0, 0.106], ["Br", "4i", 0.1743, 0, 0.5647], ["Br", "4i", 0.4838, 0, 0.7463]], "relaxed_in": "r²SCAN+rVV10", "before_relaxation": {"source": "a calculated one from the Alexandria database", "space_group": "C2/m", "cell": {"a": 20.109, "b": 4.574, "c": 9.29, "beta": 104.26}, "sites": [["K", "2a", 0, 0, 0], ["Na", "4i", 0.3297, 0, 0.6627], ["Tl", "2c", 0, 0, 0.5], ["Tl", "4i", 0.3343, 0, 0.1728], ["Br", "4i", 0.1696, 0, 0.1063], ["Br", "4i", 0.1744, 0, 0.5672], ["Br", "4i", 0.4856, 0, 0.7463]]}}, "values": {"formation_energy_eV_per_atom": -1.375, "energy_above_hull_meV_per_atom": 32, "cohesive_energy_eV_per_atom": 2.97, "band_gap_eV": 3.31, "gap_is_direct": false, "least_direct_gap_eV": 3.46, "density_g_per_cm3": 5.06, "volume_Å3_per_atom": 32.23, "magnetic_order": "none", "formation_energy_with_spin_orbit_eV_per_atom": -1.332, "band_gap_with_spin_orbit_eV": 3.11, "least_direct_gap_with_spin_orbit_eV": 3.23, "dimensions_of_bonding": 3, "is_polar": false, "nearest_neighbours_Å": {"Na–Br": 2.95, "K–Br": 3.16, "Tl–Br": 3.18}, "neighbours": {"K": "6 Br (4 at 3.16 and 2 at 3.25 Å) [KBr₆ octahedron, angles 83 to 97°]", "Na": "6 Br (2 at 2.95, 2 at 3.03 and 2 at 3.06 Å) [NaBr₆ octahedron, angles 86 to 94°]", "Tl1": "6 Br (4 at 3.24 and 2 at 3.34 Å) [TlBr₆ octahedron, angles 81 to 99°]", "Tl2": "6 Br at 3.18 to 3.42 Å [TlBr₆ octahedron, angles 83 to 96°]", "Br1": "2 Na at 3.06 Å, 3 Tl (1 at 3.18 and 2 at 3.37 Å) and 1 K at 3.25 Å", "Br2": "3 Na (1 at 2.95 and 2 at 3.03 Å) and 3 Tl (2 at 3.31 and 1 at 3.34 Å)", "Br3": "1 Na at 2.95 Å, 2 K at 3.16 Å and 3 Tl (2 at 3.24 and 1 at 3.42 Å)"}, "lowest_mixture_of_other_formulas": [{"formula": "TlBr", "space_group": "Pm-3m", "share_of_atoms": 0.5, "formation_energy_eV_per_atom": -0.954, "structure_is_from": "the Materials Project"}, {"formula": "NaBr", "space_group": "Fm-3m", "share_of_atoms": 0.333, "formation_energy_eV_per_atom": -1.8, "structure_is_from": "the Materials Project"}, {"formula": "KBr", "space_group": "Fm-3m", "share_of_atoms": 0.167, "formation_energy_eV_per_atom": -1.979, "structure_is_from": "the Materials Project"}], "energy_above_that_mixture_meV_per_atom": 32}, "notes_on_the_results": {"notes": ["Through its 6 Br, Na shares edges with 4 Na and 6 Tl, and corners with 6 Tl. Through its 6 Br, Tl1 shares edges with 4 Na and 6 Tl, and corners with 2 Na. Through its 6 Br, Tl2 shares edges with 4 Na and 6 Tl, and corners with 5 Na. That count leaves out K.", "No moments survive from a start with parallel spins.", "The band gap is indirect, from the zone-boundary point k = (1, 0, −0.5) to the zone-boundary point k = (0.5, 0.5, 0). The least direct gap lies at the zone-boundary point k = (1, 0, −0.5). Here k is in the reciprocal axes of the conventional cell."], "on_the_method": {"known_error": "On compounds with a large volume per atom in our tests, it missed measured formation enthalpies by 0.06 eV per atom and volumes by 1.7% on average. Its competing phases and elements may have used any of our builds. Put on one zero, their energies agreed within 0.13 meV per atom in nine of ten, but about one magnetic run in fifty ended in another state."}}, "run_times": {"relaxation_and_ground_state": ["The learned potential PET-MAD, first guess at the structure, which DFT may not use (12 atoms): 14 s on 4 vCPUs (AMD EPYC).", "Our DFT code, r²SCAN+rVV10 single point, 2 runs (12 atoms): 9 s (25 k-points) and 14 s (24 k-points, spin-polarised) on 4 vCPUs (Intel Xeon).", "Our DFT code, r²SCAN+rVV10 relaxation, 2 runs (12 atoms): 5 s (108 k-points, 2 steps) and 9 s (24 k-points, 7 steps) on 16 vCPUs.", "Our DFT code, r²SCAN+rVV10 single point with band energies, 2 runs (12 atoms, 24 k-points): 5 s (bands at 27 k-points) and 7 s (bands at 65 k-points) on 16 vCPUs.", "Our DFT code, r²SCAN+rVV10+SOC single point with band energies, 2 runs (12 atoms, 25 k-points): 5 s (bands at 10 k-points) and 16 s (with a search for the band edges over many further k-points) on 16 vCPUs.", "Together these used 15 vCPU-minutes."]}}